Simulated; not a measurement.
{"formula": "Hf4Nb2C3S3", "space_group": "C2/c", "property": "orbital make-up of the electronic states", "method": {"name": "r²SCAN, with Löwdin's projections of the states", "program": "our DFT code", "known_error": "In our tests on 61 crystals, our DFT code and VASP agreed within 0.05 eV on a centre and 1 point on a share nine times in ten, but another choice of orbitals often changes a share by 10 to 60% of itself, and typically moves a centre by 0.1 eV, or by 0.3 for an early metal's d and 0.7 for a metal's p."}, "notes": ["Our DFT code projects the states on free atoms' orbitals, made orthogonal by Löwdin's method, and our own script averages over energy, so counts and shares are approximate.", "A shell's centre is the mean energy of the middle 80% of its filled states, over all its element's atoms, and its marks are the means around their 10% and 90% points. Its count includes its share of the bonds, so a formally empty shell has one too.", "Energies are from the Fermi level, and states are counted down to −17 eV. A shell may have gaps between its marks, so its centre is a mean and needn't be a level. Weight in a distant band can pull a mark far out, and the centre too.", "Densities of states are of both spins, and are converged to about 5%, except beside narrow peaks and in dips. Those at the Fermi level are averaged over about 0.1 eV, so beside a steep edge they take in its tail.", "The rest of the states lies in shells that aren't named, such as most elements' outer s, or in no orbital, as between the atoms. Most metals' empty p shells aren't projected on, so their neighbours' counts and shares take in part of that weight.", "These states are calculated without spin–orbit coupling, which would split Hf 5d."], "values": {"filled_shells": {"Hf 5d": {"electrons_per_atom": 3.0, "centre_eV": null, "lower_mark_eV": null, "upper_mark_eV": -0.9}, "Nb 4d": {"electrons_per_atom": 4.1, "centre_eV": -3.72, "lower_mark_eV": null, "upper_mark_eV": -0.7}, "C 2p": {"electrons_per_atom": 3.3, "centre_eV": -4.34, "lower_mark_eV": -6.0, "upper_mark_eV": -3.2}, "S 3p": {"electrons_per_atom": 4.6, "centre_eV": -5.65, "lower_mark_eV": -7.4, "upper_mark_eV": -3.5}}, "states_at_the_fermi_level_per_eV_per_atom": 0.35, "mean_states_per_eV_per_atom_in_ranges_from_the_fermi_level": {"−1.5 to 0 eV": 0.24, "−0.3 to 0 eV": 0.35, "0 to 0.3 eV": 0.34, "0 to 1.5 eV": 0.42}, "shares_at_the_fermi_level_percent": {"Hf 5d": 48, "Nb 4d": 37, "S 3p": 6, "C 2p": 5, "the rest": 4}, "states_at_the_fermi_level_per_eV_per_atom_of_its_element": {"Hf 5d": 0.51, "Nb 4d": 0.77, "C 2p": 0.069, "S 3p": 0.078}}, "structure": {"cell": {"a": 10.086, "b": 5.842, "c": 12.277, "beta": 105.85}, "sites": [["Hf", "8f", 0.1165, 0.0847, 0.1006], ["Hf", "8f", 0.2173, 0.0824, 0.3994], ["Nb", "8f", 0.0517, 0.4178, 0.9082], ["C", "4c", 0.25, 0.25, 0], ["C", "8f", 0.0851, 0.2445, 0.5001], ["S", "4e", 0, 0.909, 0.25], ["S", "8f", 0.1627, 0.4201, 0.25]], "relaxed_in": "r²SCAN", "starting_structure": "a calculated one from the Open Quantum Materials Database"}, "ground_state": {"method": "r²SCAN", "program": "our DFT code", "energy_above_hull_meV_per_atom": 3, "magnetic_order": "none"}, "notes_on_the_results": {"notes": ["Part of Hf 5d lies far down, among the s bands, which pull its lower mark down to −11.1 eV, and can pull its centre too, which comes out at −4.50 eV, so neither is given as a value.", "Part of Nb 4d lies far down, among the s bands, which pull its lower mark down to −9.0 eV, so that isn't given as a value.", "Within 1.5 eV of the Fermi level the density of states, per eV and atom and averaged over about 0.1 eV, is highest (0.64) at the upper end of that range. Within 1.5 eV of the Fermi level it is lowest (0.14) at −0.80 eV."]}, "run_times": {"this_property": ["Our DFT code, r²SCAN single point with density of states (24 atoms, 147 k-points, 1,014-point k-mesh for the density of states): 1.9 min on 16 vCPUs (AMD EPYC)."]}}